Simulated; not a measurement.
{"formula": "TaNbVRh", "space_group": "P4mm", "property": "optical response and colour of a metal", "method": {"name": "r²SCAN", "program": "dft", "known_error": "In our tests on 21 metals, its reflectance near 633 nm missed the measured one by 4 percentage points in the median, but by 19 to 28 in copper, TiN and AuAl₂, and in an earlier test by 38 in VN."}, "notes": ["The spectrum is that of independent particles, without local fields or spin–orbit coupling. The free electrons' damping isn't calculated, but taken as 0.1 eV. The transitions between bands are smeared by 0.1 eV, and their lifetimes, which would smooth peaks and dips, are left out.", "A reflectance is a flat surface's at normal incidence, and the colour is that of its mirror reflection in daylight. They and ε are means over polarisations. The film is free-standing and has that mean ε, and the sunlight is AM1.5G. The sphere is far smaller than the wavelength, and a value for a range is a mean over photon energy. The dip is the lowest clear local minimum from 390 to 750 nm, and its place is only rough.", "These are the figures of the magnetic order that is given, and can change much with that order. The plasma energy and colour can be far off if the moments are false.", "The lowest plasmon is taken as the first energy at which ε₁ rises through zero with an ε₂ under 2, or under 5 if that zero is sharp. The strongest peak of energy loss can lie far higher. Over 8 eV ε₁ often grazes zero, so the plasmon can be many eV wide, and another zero could have counted. Its energy hasn't been tested against measurement."], "caution": "The crystal's structure or ground state is in some doubt; see the notes after the results.", "structure": {"cell": {"a": 3.153, "c": 6.317}, "sites": [["Ta", "1a", 0, 0, 0], ["Nb", "1a", 0, 0, 0.4834], ["V", "1b", 0.5, 0.5, 0.2431], ["Rh", "1b", 0.5, 0.5, 0.7466]], "relaxed_in": "r²SCAN", "starting_structure": "a calculated one from the Alexandria database"}, "values": {"unscreened_plasma_energy_of_free_electrons_eV": 4.46, "least_unscreened_plasma_energy_over_polarisations_eV": 3.64, "polarisation_of_plasmon_and_onset": "across c", "lowest_plasmon_eV": 12.78, "interband_onset_eV": null, "reflectance_percent": {"450 nm": 53, "550 nm": 63, "633 nm": 64, "650 nm": 64}, "permittivity_at_633_nm": {"ε1": -5.3, "ε2": 31}, "dip_in_reflectance": {"wavelength_nm": 420, "reflectance_percent": 51}, "interband_ε2": {"0.5 eV": 75, "0.75 eV": 70, "1 eV": 57, "1.25 eV": 51, "1.5 eV": 39, "2 eV": 30, "3 eV": 19, "5 eV": 14}, "plasmonic_quality_−ε1/ε2_at_633_nm": 0.17, "colour_CIELAB": {"L*": 83, "a*": -2, "b*": 8, "C*": 8}, "sunlight_absorbed_by_an_opaque_piece_percent": 35, "daylight_through_a_10_nm_film_percent": 16, "width_of_hyperbolic_range_eV": 0.0, "absorption_of_a_small_sphere_in_water_um2_per_um3": {"400 to 700 nm": 12, "700 to 1350 nm": 3.2}, "mean_interband_ε2_from_800_to_2500_nm": 58}, "ground_state": {"method": "r²SCAN", "program": "dft", "energy_above_hull_meV_per_atom": 53, "magnetic_order": "ferromagnetic", "kind_of_order_is_decided_in_this_method": false}, "notes_on_the_results": {"notes": ["The free electrons' plasma energy is 4.46 eV (4.8 across c and 3.6 along c). The plasmon is given for light polarised across c, where the crystal conducts best. That polarisation's ε₁ first rises through zero at 2.86 eV, but with an ε₂ of 17 that is too damped to count as a plasmon. The lowest zero that is sharp, or has little loss, is the plasmon at 12.78 eV.", "For light polarised across c, the ε₂ of the transitions between bands is already over 1 at 0.3 eV, the lowest energy that is looked at, so no onset is given. A clear window, in which it stays under 1 just above the plasmon, is looked for only where the plasmon lies under 5 eV.", "At 633 nm, depending on the polarisation, it reflects 65% across c and 62% along c, a contrast of 3 points.", "The absorption of a small sphere of it in water has no strong, clear peak between 0.5 and 5 eV, but rises to 37 μm² per μm³ by 5 eV. The sphere's plasmon needs ε₁ near −3.5 and a small ε₂.", "From 0.51 eV to 1.77 eV, ε₁ is negative for one polarisation and positive for another, and that is the widest of several such stretches. But to count as hyperbolic it has to be larger in size than ε₂ in both, and no such range is 0.05 eV wide. Within that stretch it comes nearest at 0.63 eV, where ε is −21 + 89i across c and 15 + 61i along c.", "The remaining notes are on the crystal's structure and ground state.", "The magnetic order is undecided, since the lowest states are too close to rank with confidence. DFT often gives a metal weak moments that the real one lacks, so this one's may not be real."]}, "run_times": {"this_property": ["r²SCAN single point with independent-particle optics (4 atoms, 3,388 k-points, 847-point k-mesh for the optics, 70 bands, k·p interpolation between the k-points, spin-polarised): 2.2 min on 4 vCPUs (AMD EPYC)."]}}